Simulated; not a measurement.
{"formula": "Ba2NBr", "space_group": "R-3m", "property": "electric field gradients and quadrupole couplings", "method": {"name": "r²SCAN+rVV10", "program": "dft", "known_error": "In our tests on 74 crystals, 83 quadrupole couplings of various elements lay typically 10% from the measured ones, and within 25% four times in five, though small ones can be far off."}, "notes": ["The gradients are for atoms at rest. Vzz is the tensor's principal value of largest size. A coupling is the size of eQVzz/h, for the isotope's tabulated quadrupole moment Q (Stone, IAEA, INDC(NDS)-0833, 2021).", "The remaining notes are on the crystal's structure and ground state.", "A real form can lie above another if it is made at high pressure or temperature. DFT can also misrank two forms, as r²SCAN puts rutile above anatase, and hcp Co above bcc.", "The gap in r²SCAN+rVV10 is typically 20 to 30% too narrow, by our tests."], "values": {"sites": {"Ba": {"Vzz_1e21_V_per_m2": -0.199, "asymmetry": 0.0, "isotope": "137Ba", "quadrupole_coupling_size_MHz": 1.13, "highest_NQR_line_MHz": 0.567}, "N": {"Vzz_1e21_V_per_m2": 0.89, "asymmetry": 0.0, "isotope": "14N", "quadrupole_coupling_size_MHz": 0.439, "highest_NQR_line_MHz": 0.329}, "Br": {"Vzz_1e21_V_per_m2": 4.83, "asymmetry": 0.0, "Vzz_axis": "along c", "isotope": "79Br", "quadrupole_coupling_size_MHz": 36.0, "highest_NQR_line_MHz": 18.0}}}, "structure": {"cell": {"a": 4.11, "c": 23.607}, "sites": [["Ba", "6c", 0, 0, 0.2714], ["N", "3a", 0, 0, 0], ["Br", "3b", 0, 0, 0.5]], "relaxed_in": "r²SCAN+rVV10", "starting_structure": "a calculated one from the Materials Project"}, "ground_state": {"method": "r²SCAN+rVV10", "program": "dft", "energy_above_hull_meV_per_atom": 7, "magnetic_order": "none"}, "notes_on_the_results": {"notes": ["By Löwdin's projections, Br's p orbital along the axis of Vzz holds 1.76 electrons, and the two across it 1.82 each on average. These counts move charge from anions to cations, so they compare only between sites with like neighbours, and to about 0.03 electron. In our tests an imbalance of under 0.2 electron followed the gradient poorly.", "The remaining notes are on the crystal's structure and ground state.", "The crystal lies 7 meV per atom above another structure of this formula, one from our own calculations in space group P-3m1."]}, "run_times": {"this_property": ["r²SCAN+rVV10 single point with electric field gradients (4 atoms, 392 k-points): 8 s on 4 vCPUs (AMD EPYC).", "r²SCAN+rVV10 single point (4 atoms, 392 k-points): 9 s on 4 vCPUs (AMD EPYC).", "Together these used 68 vCPU-seconds."]}}